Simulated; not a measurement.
{"formula": "Rb2NaCoH6", "space_group": "Fm-3m", "property": "band gap", "method": {"name": "HSE06, without phonons or spin–orbit coupling, but for the values that name the coupling", "program": "dft", "known_error": "In our tests on eight compounds of Cr, Fe, Co or Ni without moments, HSE06's gap was always wider than the measured one, by 0.5 to 2.3 eV, about as much as it lay above plain r²SCAN's."}, "notes": ["If this gap lies between the filled and the empty d levels of Co, HSE06 may overstate it, since in pyrite it sets such levels over 1 eV farther apart than GW does (Zhang and Jiang, 2021, Front. Chem. 9, 747972)."], "structure": {"cell": {"a": 8.12}, "sites": [["Rb", "8c", 0.25, 0.25, 0.25], ["Na", "4a", 0, 0, 0], ["Co", "4b", 0.5, 0.5, 0.5], ["H", "24e", 0.3055, 0, 0]], "relaxed_in": "r²SCAN", "starting_structure": "a calculated one from the Alexandria database"}, "values": {"band_gap_eV": 3.84, "gap_type": "indirect, but nearly direct", "valence_top_at": "Γ", "conduction_bottom_at": "X", "least_direct_gap_eV": 3.87, "least_direct_gap_at": "X", "band_gap_with_spin_orbit_eV": 3.78}, "ground_state": {"method": "r²SCAN", "program": "dft", "energy_above_hull_meV_per_atom": 23, "band_gap_eV": 1.88, "magnetic_order": "none"}, "notes_on_the_results": {"notes": ["The gap with spin–orbit coupling is HSE06's, less the 0.06 eV that the coupling takes from the gap in r²SCAN on this structure."]}, "run_times": {"this_property": ["HSE06 single point (10 atoms, 4×4×4 k-mesh): 7 s on 16 vCPUs (Intel Xeon).", "r²SCAN+SOC single point with band energies (10 atoms, 4×4×4 k-mesh, with a search for the band edges over many further k-points): 6 s on 16 vCPUs (Intel Xeon).", "Together these used 3.5 vCPU-minutes.", "Of these, the runs added for a study of the band edges with spin–orbit coupling (methods run: r²SCAN+SOC) used 96 vCPU-seconds.", "A calculation may also rest on runs that weren't added for it."]}}